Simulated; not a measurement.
{"material": "amorphous La₂Si₂O₇", "defect": "electrons trapped by the film itself, singly and as a closed-shell pair", "method": "These results are calculated by density functional theory, in the hybrid HSE06 unless a key names another functional. The film is modelled by 6 periodic cells, with no surface, which were chosen from 8 for a low energy, a wide gap and few dangling bonds. First the learned potential PET-MAD-S 1.6 quenched them from the melt at about 70 K/ps, with springs to keep hot anions from pairing. r²SCAN then aged each by keeping whichever of over 100 local disturbances lowered it, and r²SCAN+rVV10 relaxed it to zero stress. Plain r²SCAN then relaxed its atoms once more. Each site is one cell, with the deepest trap that was found in it at each charge. A pair can lie elsewhere than a single carrier, or switch several bonds, so U needn't be one trap's. Our plane-wave PAW DFT code relaxed each charge at fixed volume and spin, first in r²SCAN (500 eV) from distorted starts and from the neighbouring charges' structures, and then in HSE06 (450 eV) from the best of those, at Γ. Spin–orbit coupling and zero-point motion are left out. Charged cells have Kumagai and Oba's correction, and vertical levels that of Gake et al., both in our own code, with the film's dielectric constants from perturbation theory in r²SCAN, at Γ in one to three of its cells.", "known_error": "In our tests, mostly on vacancies, H and main-group guests in oxides and nitrides, a site's thermodynamic level in HSE06 moved by 0.05 eV in VASP at the same structures (root mean square), by 0.2 in a cell four times as large, and by 0.2 with 60% more starts, which moved a mean of six sites by 0.1. Most hardly moved, and a few by 1 eV or more. Those starts moved HSE06's vertical levels by 0.4 eV, and formation energies in both HSE06 and r²SCAN by 0.2, apart from two sites in Si₃N₄. Where we compared them, HSE06's gaps of such cells lay from about 1.5 eV under measured ones (SiO₂ and AlN) to about 1 over (Nb₂O₅), so whether a level near an edge is in a real film's gap isn't settled.", "check_against_measurements": "In HSE06, eleven vertical levels in amorphous oxides were 0.9 eV from measured absorption, photoemission and detrapping energies (root mean square), which misses our bar of 0.6, though an absorption also has the attraction that these leave out. The error in a change was 1.2 eV, against 2.1 for predicting none. HSE06's thermodynamic levels in two silicate glasses failed against redox potentials in melts: under 80% of pairs were in order, and changes were worse than predicting none. A melt compensates each charge and these cells don't, and the errors follow the defect's charge, by about 1 eV for each unit.", "definitions": "A level is the Fermi level at which two relaxed charges are equal in energy, whatever barrier lies between them. A vertical level keeps the atoms of its first charge, and has no attraction between electron and hole. Each method's edges are its own highest filled and lowest empty levels of the same cell with nothing added. They can be tail states, and they and the film's own traps can lie on the miscoordinated atoms that a fast quench leaves. U is the level at which a charge gains an electron less that at which it loses one. A carrier counts as spread if under about half of it lies in a sphere of 15 atoms' volume. So small a cell can't hold a shallow, hydrogen-like state. A state with no unpaired electron is spin-restricted. Each method has its own state of each charge, which is the lowest that it found, except that one with a spread carrier has to be 0.7 eV lower to count. Charges that weren't tried can be lower, as the film itself can trap further carriers. A bond is any contact within 0.45 Å of the covalent radii's sum that no third atom bridges at over 80°.", "charges_tried": ["0", "−1", "−2"], "sites": 6, "levels": [{"charges": "0/−1", "above_valence_edge_in_hse06_ev": {"mean": 5.15, "standard_deviation": 0.28, "sites": 6}, "below_conduction_edge_in_hse06_ev": {"mean": 0.68, "standard_deviation": 0.09, "sites": 6}, "above_valence_edge_by_site_in_hse06_ev": [5.57, 5.26, 5.28, 5.07, 4.76, 4.96], "above_valence_edge_in_r2scan_ev": {"mean": 4.26, "standard_deviation": 0.27, "sites": 6}}, {"charges": "−1/−2", "above_valence_edge_in_hse06_ev": {"mean": 5.14, "standard_deviation": 0.33, "sites": 6}, "below_conduction_edge_in_hse06_ev": {"mean": 0.69, "standard_deviation": 0.42, "sites": 6}, "above_valence_edge_by_site_in_hse06_ev": [4.99, 4.9, 5.29, 5.75, 4.91, 5.0], "above_valence_edge_in_r2scan_ev": {"mean": 4.36, "standard_deviation": 0.29, "sites": 6}, "notes_on_hse06": ["At 1 of the 6 sites it lies above the conduction edge, so charge −2 is at best metastable."]}, {"charges": "0/−2", "above_valence_edge_in_hse06_ev": {"mean": 5.15, "standard_deviation": 0.22, "sites": 6}, "below_conduction_edge_in_hse06_ev": {"mean": 0.69, "standard_deviation": 0.21, "sites": 6}, "above_valence_edge_by_site_in_hse06_ev": [5.28, 5.08, 5.28, 5.41, 4.83, 4.98], "above_valence_edge_in_r2scan_ev": {"mean": 4.31, "standard_deviation": 0.18, "sites": 6}}], "vertical_levels": [{"from_charge": "−1", "to_charge": "0", "above_valence_edge_in_hse06_ev": {"mean": 3.81, "standard_deviation": 0.29, "sites": 6}, "below_conduction_edge_in_hse06_ev": {"mean": 2.03, "standard_deviation": 0.28, "sites": 6}, "above_valence_edge_by_site_in_hse06_ev": [3.67, 4.2, 4.05, 3.88, 3.43, 3.64]}, {"from_charge": "−1", "to_charge": "−2", "above_valence_edge_in_hse06_ev": {"mean": 6.43, "standard_deviation": 0.12, "sites": 4}, "below_conduction_edge_in_hse06_ev": {"mean": -0.49, "standard_deviation": 0.06, "sites": 4}, "above_valence_edge_by_site_in_hse06_ev": [6.57, 6.45, 6.43, null, null, 6.28], "notes_on_hse06": ["At 4 of the 6 sites it lies within the conduction band.", "At 2 of the 6 sites there is no value, as a carrier lay away from the defect, the orbital nearest the gap wasn't the defect's, the changed state wasn't found on it, or a calculation failed. The mean leaves such sites out."]}, {"from_charge": "−2", "to_charge": "−1", "above_valence_edge_in_hse06_ev": {"mean": 2.64, "standard_deviation": 1.29, "sites": 6}, "below_conduction_edge_in_hse06_ev": {"mean": 3.19, "standard_deviation": 1.31, "sites": 6}, "above_valence_edge_by_site_in_hse06_ev": [3.07, 2.22, 2.19, 4.94, 2.32, 1.1]}], "u_by_charge_in_hse06_ev": {"−1": {"mean": -0.01, "standard_deviation": 0.44, "sites": 6}}, "states_in_hse06": [{"charge": "0", "sites_where_it_is_the_lowest_of_the_charges_tried_somewhere_in_the_gap": 6, "sites_by_unpaired_electrons": {"0": 6}}, {"charge": "−1", "sites_by_where_its_carriers_lie": {"bound": 6}, "sites_where_it_is_the_lowest_of_the_charges_tried_somewhere_in_the_gap": 4, "sites_by_unpaired_electrons": {"1": 6}, "sites_by_element_with_most_spin": {"La": 6}}, {"charge": "−2", "sites_by_where_its_carriers_lie": {"bound": 6}, "sites_where_it_is_the_lowest_of_the_charges_tried_somewhere_in_the_gap": 5, "sites_by_unpaired_electrons": {"0": 6}}], "film": {"cells": 6, "atoms_in_a_cell": {"La": 20, "O": 70, "Si": 20}, "atoms_of_all_its_cells_by_number_of_bonds_in_r2scan": {"La": {"6": 12, "7": 42, "8": 59, "9": 7}, "O": {"2": 26, "3": 247, "4": 147}, "Si": {"4": 120}}, "density_in_r2scan_rvv10_g_per_cm3": 4.7, "static_dielectric_constant_in_r2scan": 13.55, "electronic_dielectric_constant_in_r2scan": 3.26, "gap_in_hse06_ev": 5.83, "gap_in_r2scan_ev": 4.61}, "run_times": ["a batch of r²SCAN relaxations in our DFT code, 59 runs (110 atoms): 13 to 791 s each on 16 vCPUs (AMD EPYC, Intel Xeon).", "a batch of HSE06 relaxations in our DFT code, 29 runs (110 atoms): 52 to 1,491 s each on 16 vCPUs (AMD EPYC).", "a batch of HSE06 single points in our DFT code, 6 runs (110 atoms): 129 to 169 s each on 16 vCPUs (AMD EPYC)."]}